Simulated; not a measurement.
{"series": "on β-Si₃N₄(0001) with 6.0 NH₂ and 6.0 NH per nm²: SiH₃L binds at N–H and loses L as HL", "what_changes": "the ligand L", "about": "These values are gathered from the members' own records, and the series may have further members that aren't given here. A pair of members is compared in the methods that have both. The methods disagree on it if two put it in opposite orders, each by more than any stated margin, and it's otherwise too close to tell if one is within that margin. Signs are counted likewise. A percentage is null where the mean size is within the margin. Agreement between methods doesn't show that they're right.", "quantities": [{"quantity": "the barrier from the lowest earlier minimum on the surface to the saddle, in eV", "methods_and_checks": ["Plane-wave PAW DFT on slabs in the DFT code, with no zero-point terms. A learned potential proposed the structures, r²SCAN+rVV10 converged them, and any other method is a single point on those. This sort of step missed our check against measurements. Against 4 measured apparent activation energies, of silanes with silica's OH and of water with Al–CH₃, with zero-point terms added, r²SCAN+rVV10 was off by 0.27 eV on average (31% of their mean size), and too low in 2. On the same structures the error was 0.26 eV (30%) in HSE06-D3(BJ), 0.28 eV (33%) in rev-vdW-DF2, 0.48 eV (56%) in RPBE. Of 5 differences over 0.3 eV between those cases, r²SCAN+rVV10 had the right sign in 3, and was off by 0.45 eV (55%) on average. One reference was measured in supercritical CO₂, and one is our slope through two measured rates. No barrier of a metal precursor, or on a nitride, was checked. As a rough test of energies, one molecule's ligand exchanges in r²SCAN+rVV10 released this share of a whole cycle's measured heat, which includes the film's condensation: 72% for Al₂O₃. RPBE has no dispersion term, so can put a state that dispersion binds, as it does a large adsorbed molecule, far too high. The methods' agreement is therefore also counted without it. A value “on a cluster” is a hybrid's on the slab, corrected to the named method on a cluster that is cut from it, and so isn't independent of that hybrid's."], "members": [{"member": "NSi₂H₆", "note": "Its value was withheld."}, {"member": "NiPr₂", "r²SCAN+rVV10": 1.37, "CCSD(T) on a cluster": 1.53, "HSE06-D3(BJ)": 1.35, "rev-vdW-DF2": 1.34, "RPBE": 1.68, "ωB97M-V": 1.54}, {"member": "SiH₃", "r²SCAN+rVV10": 1.32, "CCSD(T) on a cluster": 1.5, "HSE06-D3(BJ)": 1.22, "rev-vdW-DF2": 1.24, "RPBE": 1.29, "ωB97M-V": 1.43}], "agreement": {"margin": 0.03, "all methods but CCSD(T) on a cluster and RPBE": {"on_each_member's_sign": {"agree": 2, "disagree": 0}, "on_each_pair's_order": {"agree": 1, "disagree": 0}}, "all methods": {"on_each_member's_sign": {"agree": 2, "disagree": 0}, "on_each_pair's_order": {"agree": 0, "disagree": 0, "too_close_to_tell": 1}}, "HSE06-D3(BJ) against r²SCAN+rVV10": {"on_each_member's_sign": {"agree": 2, "disagree": 0}, "on_each_pair's_order": {"agree": 1, "disagree": 0}, "mean_difference": -0.06, "mean_absolute_difference_as_percent_of_the_mean_size": 4.5, "mean_absolute_difference_in_changes_between_members_as_percent_of_their_mean_size": 160.0}, "rev-vdW-DF2 against r²SCAN+rVV10": {"on_each_member's_sign": {"agree": 2, "disagree": 0}, "on_each_pair's_order": {"agree": 1, "disagree": 0}, "mean_difference": -0.055, "mean_absolute_difference_as_percent_of_the_mean_size": 4.1, "mean_absolute_difference_in_changes_between_members_as_percent_of_their_mean_size": 100.0}, "ωB97M-V against r²SCAN+rVV10": {"on_each_member's_sign": {"agree": 2, "disagree": 0}, "on_each_pair's_order": {"agree": 1, "disagree": 0}, "mean_difference": 0.14, "mean_absolute_difference_as_percent_of_the_mean_size": 10.4, "mean_absolute_difference_in_changes_between_members_as_percent_of_their_mean_size": 120.0}, "CCSD(T) on a cluster against r²SCAN+rVV10": {"on_each_member's_sign": {"agree": 2, "disagree": 0}, "on_each_pair's_order": {"agree": 0, "disagree": 0, "too_close_to_tell": 1}, "mean_difference": 0.17, "mean_absolute_difference_as_percent_of_the_mean_size": 12.6, "mean_absolute_difference_in_changes_between_members_as_percent_of_their_mean_size": 40.0}, "RPBE against r²SCAN+rVV10": {"on_each_member's_sign": {"agree": 2, "disagree": 0}, "on_each_pair's_order": {"agree": 1, "disagree": 0}, "mean_difference": 0.14, "mean_absolute_difference_as_percent_of_the_mean_size": 12.6, "mean_absolute_difference_in_changes_between_members_as_percent_of_their_mean_size": 680.0}}}, {"quantity": "the largest rise on the whole way from the reactants to the products, any desorption included, in eV", "methods_and_checks": ["Plane-wave PAW DFT on slabs in the DFT code, with no zero-point terms. A learned potential proposed the structures, r²SCAN+rVV10 converged them, and any other method is a single point on those. This sort of step missed our check against measurements. Against 4 measured apparent activation energies, of silanes with silica's OH and of water with Al–CH₃, with zero-point terms added, r²SCAN+rVV10 was off by 0.27 eV on average (31% of their mean size), and too low in 2. On the same structures the error was 0.26 eV (30%) in HSE06-D3(BJ), 0.28 eV (33%) in rev-vdW-DF2, 0.48 eV (56%) in RPBE. Of 5 differences over 0.3 eV between those cases, r²SCAN+rVV10 had the right sign in 3, and was off by 0.45 eV (55%) on average. One reference was measured in supercritical CO₂, and one is our slope through two measured rates. No barrier of a metal precursor, or on a nitride, was checked. As a rough test of energies, one molecule's ligand exchanges in r²SCAN+rVV10 released this share of a whole cycle's measured heat, which includes the film's condensation: 72% for Al₂O₃. RPBE has no dispersion term, so can put a state that dispersion binds, as it does a large adsorbed molecule, far too high. The methods' agreement is therefore also counted without it. A value “on a cluster” is a hybrid's on the slab, corrected to the named method on a cluster that is cut from it, and so isn't independent of that hybrid's."], "members": [{"member": "NSi₂H₆", "note": "Its value was withheld."}, {"member": "NiPr₂", "r²SCAN+rVV10": 1.37, "CCSD(T) on a cluster": 1.53, "HSE06-D3(BJ)": 1.35, "rev-vdW-DF2": 1.34, "RPBE": 2.08, "ωB97M-V": 1.54}, {"member": "SiH₃", "r²SCAN+rVV10": 1.32, "CCSD(T) on a cluster": 1.5, "HSE06-D3(BJ)": 1.22, "rev-vdW-DF2": 1.24, "RPBE": 1.74, "ωB97M-V": 1.43}], "agreement": {"margin": 0.03, "all methods but CCSD(T) on a cluster and RPBE": {"on_each_member's_sign": {"agree": 2, "disagree": 0}, "on_each_pair's_order": {"agree": 1, "disagree": 0}}, "all methods": {"on_each_member's_sign": {"agree": 2, "disagree": 0}, "on_each_pair's_order": {"agree": 0, "disagree": 0, "too_close_to_tell": 1}}, "HSE06-D3(BJ) against r²SCAN+rVV10": {"on_each_member's_sign": {"agree": 2, "disagree": 0}, "on_each_pair's_order": {"agree": 1, "disagree": 0}, "mean_difference": -0.06, "mean_absolute_difference_as_percent_of_the_mean_size": 4.5, "mean_absolute_difference_in_changes_between_members_as_percent_of_their_mean_size": 160.0}, "rev-vdW-DF2 against r²SCAN+rVV10": {"on_each_member's_sign": {"agree": 2, "disagree": 0}, "on_each_pair's_order": {"agree": 1, "disagree": 0}, "mean_difference": -0.055, "mean_absolute_difference_as_percent_of_the_mean_size": 4.1, "mean_absolute_difference_in_changes_between_members_as_percent_of_their_mean_size": 100.0}, "ωB97M-V against r²SCAN+rVV10": {"on_each_member's_sign": {"agree": 2, "disagree": 0}, "on_each_pair's_order": {"agree": 1, "disagree": 0}, "mean_difference": 0.14, "mean_absolute_difference_as_percent_of_the_mean_size": 10.4, "mean_absolute_difference_in_changes_between_members_as_percent_of_their_mean_size": 120.0}, "CCSD(T) on a cluster against r²SCAN+rVV10": {"on_each_member's_sign": {"agree": 2, "disagree": 0}, "on_each_pair's_order": {"agree": 0, "disagree": 0, "too_close_to_tell": 1}, "mean_difference": 0.17, "mean_absolute_difference_as_percent_of_the_mean_size": 12.6, "mean_absolute_difference_in_changes_between_members_as_percent_of_their_mean_size": 40.0}, "RPBE against r²SCAN+rVV10": {"on_each_member's_sign": {"agree": 2, "disagree": 0}, "on_each_pair's_order": {"agree": 1, "disagree": 0}, "mean_difference": 0.565, "mean_absolute_difference_as_percent_of_the_mean_size": 42.0, "mean_absolute_difference_in_changes_between_members_as_percent_of_their_mean_size": 580.0}}}, {"quantity": "the saddle's energy from the gas, in eV", "methods_and_checks": ["Plane-wave PAW DFT on slabs in the DFT code, with no zero-point terms. A learned potential proposed the structures, r²SCAN+rVV10 converged them, and any other method is a single point on those. This sort of step missed our check against measurements. Against 4 measured apparent activation energies, of silanes with silica's OH and of water with Al–CH₃, with zero-point terms added, r²SCAN+rVV10 was off by 0.27 eV on average (31% of their mean size), and too low in 2. On the same structures the error was 0.26 eV (30%) in HSE06-D3(BJ), 0.28 eV (33%) in rev-vdW-DF2, 0.48 eV (56%) in RPBE. Of 5 differences over 0.3 eV between those cases, r²SCAN+rVV10 had the right sign in 3, and was off by 0.45 eV (55%) on average. One reference was measured in supercritical CO₂, and one is our slope through two measured rates. No barrier of a metal precursor, or on a nitride, was checked. As a rough test of energies, one molecule's ligand exchanges in r²SCAN+rVV10 released this share of a whole cycle's measured heat, which includes the film's condensation: 72% for Al₂O₃. RPBE has no dispersion term, so can put a state that dispersion binds, as it does a large adsorbed molecule, far too high. The methods' agreement is therefore also counted without it. A value “on a cluster” is a hybrid's on the slab, corrected to the named method on a cluster that is cut from it, and so isn't independent of that hybrid's."], "members": [{"member": "NSi₂H₆", "note": "Its value was withheld."}, {"member": "NiPr₂", "r²SCAN+rVV10": 0.84, "CCSD(T) on a cluster": 0.93, "HSE06-D3(BJ)": 0.75, "rev-vdW-DF2": 0.88, "RPBE": 2.08, "ωB97M-V": 0.93}, {"member": "SiH₃", "r²SCAN+rVV10": 0.99, "CCSD(T) on a cluster": 1.08, "HSE06-D3(BJ)": 0.78, "rev-vdW-DF2": 0.99, "RPBE": 1.74, "ωB97M-V": 1.01}], "agreement": {"margin": 0.03, "all methods but CCSD(T) on a cluster and RPBE": {"on_each_member's_sign": {"agree": 2, "disagree": 0}, "on_each_pair's_order": {"agree": 0, "disagree": 0, "too_close_to_tell": 1}}, "all methods": {"on_each_member's_sign": {"agree": 2, "disagree": 0}, "on_each_pair's_order": {"agree": 0, "disagree": 1}}, "HSE06-D3(BJ) against r²SCAN+rVV10": {"on_each_member's_sign": {"agree": 2, "disagree": 0}, "on_each_pair's_order": {"agree": 0, "disagree": 0, "too_close_to_tell": 1}, "mean_difference": -0.15, "mean_absolute_difference_as_percent_of_the_mean_size": 16.4, "mean_absolute_difference_in_changes_between_members_as_percent_of_their_mean_size": 80.0}, "rev-vdW-DF2 against r²SCAN+rVV10": {"on_each_member's_sign": {"agree": 2, "disagree": 0}, "on_each_pair's_order": {"agree": 1, "disagree": 0}, "mean_difference": 0.02, "mean_absolute_difference_as_percent_of_the_mean_size": 2.2, "mean_absolute_difference_in_changes_between_members_as_percent_of_their_mean_size": 26.7}, "ωB97M-V against r²SCAN+rVV10": {"on_each_member's_sign": {"agree": 2, "disagree": 0}, "on_each_pair's_order": {"agree": 1, "disagree": 0}, "mean_difference": 0.055, "mean_absolute_difference_as_percent_of_the_mean_size": 6.0, "mean_absolute_difference_in_changes_between_members_as_percent_of_their_mean_size": 46.7}, "CCSD(T) on a cluster against r²SCAN+rVV10": {"on_each_member's_sign": {"agree": 2, "disagree": 0}, "on_each_pair's_order": {"agree": 1, "disagree": 0}, "mean_difference": 0.09, "mean_absolute_difference_as_percent_of_the_mean_size": 9.8, "mean_absolute_difference_in_changes_between_members_as_percent_of_their_mean_size": 0.0}, "RPBE against r²SCAN+rVV10": {"on_each_member's_sign": {"agree": 2, "disagree": 0}, "on_each_pair's_order": {"agree": 0, "disagree": 1}, "mean_difference": 0.995, "mean_absolute_difference_as_percent_of_the_mean_size": 108.7, "mean_absolute_difference_in_changes_between_members_as_percent_of_their_mean_size": 326.7}}}, {"quantity": "the adsorption energy, in eV", "methods_and_checks": ["Plane-wave PAW DFT on slabs in the DFT code, with no zero-point terms. A learned potential proposed the structures, r²SCAN+rVV10 converged them, and any other method is a single point on those. This sort of step missed our check against measurements. Against 4 measured apparent activation energies, of silanes with silica's OH and of water with Al–CH₃, with zero-point terms added, r²SCAN+rVV10 was off by 0.27 eV on average (31% of their mean size), and too low in 2. On the same structures the error was 0.26 eV (30%) in HSE06-D3(BJ), 0.28 eV (33%) in rev-vdW-DF2, 0.48 eV (56%) in RPBE. Of 5 differences over 0.3 eV between those cases, r²SCAN+rVV10 had the right sign in 3, and was off by 0.45 eV (55%) on average. One reference was measured in supercritical CO₂, and one is our slope through two measured rates. No barrier of a metal precursor, or on a nitride, was checked. As a rough test of energies, one molecule's ligand exchanges in r²SCAN+rVV10 released this share of a whole cycle's measured heat, which includes the film's condensation: 72% for Al₂O₃. RPBE has no dispersion term, so can put a state that dispersion binds, as it does a large adsorbed molecule, far too high. The methods' agreement is therefore also counted without it. A value “on a cluster” is a hybrid's on the slab, corrected to the named method on a cluster that is cut from it, and so isn't independent of that hybrid's."], "members": [{"member": "NSi₂H₆", "note": "Its own record lists a doubt.", "r²SCAN+rVV10": -0.48, "CCSD(T) on a cluster": -0.55, "HSE06-D3(BJ)": -0.6, "rev-vdW-DF2": -0.4, "RPBE": 0.38, "ωB97M-V": -0.55}, {"member": "NiPr₂", "r²SCAN+rVV10": -0.54, "CCSD(T) on a cluster": -0.6, "HSE06-D3(BJ)": -0.61, "rev-vdW-DF2": -0.46, "RPBE": 0.39, "ωB97M-V": -0.6}, {"member": "SiH₃", "r²SCAN+rVV10": -0.33, "CCSD(T) on a cluster": -0.42, "HSE06-D3(BJ)": -0.44, "rev-vdW-DF2": -0.26, "RPBE": 0.45, "ωB97M-V": -0.42}], "agreement": {"margin": 0.03, "all methods but CCSD(T) on a cluster and RPBE": {"on_each_member's_sign": {"agree": 3, "disagree": 0}, "on_each_pair's_order": {"agree": 2, "disagree": 0, "too_close_to_tell": 1}}, "all methods": {"on_each_member's_sign": {"agree": 0, "disagree": 3}, "on_each_pair's_order": {"agree": 2, "disagree": 0, "too_close_to_tell": 1}}, "HSE06-D3(BJ) against r²SCAN+rVV10": {"on_each_member's_sign": {"agree": 3, "disagree": 0}, "on_each_pair's_order": {"agree": 2, "disagree": 0, "too_close_to_tell": 1}, "mean_difference": -0.1, "mean_absolute_difference_as_percent_of_the_mean_size": 22.2, "mean_absolute_difference_in_changes_between_members_as_percent_of_their_mean_size": 23.8}, "rev-vdW-DF2 against r²SCAN+rVV10": {"on_each_member's_sign": {"agree": 3, "disagree": 0}, "on_each_pair's_order": {"agree": 3, "disagree": 0}, "mean_difference": 0.0767, "mean_absolute_difference_as_percent_of_the_mean_size": 17.0, "mean_absolute_difference_in_changes_between_members_as_percent_of_their_mean_size": 4.8}, "ωB97M-V against r²SCAN+rVV10": {"on_each_member's_sign": {"agree": 3, "disagree": 0}, "on_each_pair's_order": {"agree": 3, "disagree": 0}, "mean_difference": -0.0733, "mean_absolute_difference_as_percent_of_the_mean_size": 16.3, "mean_absolute_difference_in_changes_between_members_as_percent_of_their_mean_size": 14.3}, "CCSD(T) on a cluster against r²SCAN+rVV10": {"on_each_member's_sign": {"agree": 3, "disagree": 0}, "on_each_pair's_order": {"agree": 3, "disagree": 0}, "mean_difference": -0.0733, "mean_absolute_difference_as_percent_of_the_mean_size": 16.3, "mean_absolute_difference_in_changes_between_members_as_percent_of_their_mean_size": 14.3}, "RPBE against r²SCAN+rVV10": {"on_each_member's_sign": {"agree": 0, "disagree": 3}, "on_each_pair's_order": {"agree": 2, "disagree": 0, "too_close_to_tell": 1}, "mean_difference": 0.857, "mean_absolute_difference_as_percent_of_the_mean_size": 190.4, "mean_absolute_difference_in_changes_between_members_as_percent_of_their_mean_size": 71.4}}}, {"quantity": "the reaction energy, in eV", "methods_and_checks": ["Plane-wave PAW DFT on slabs in the DFT code, with no zero-point terms. A learned potential proposed the structures, r²SCAN+rVV10 converged them, and any other method is a single point on those. This sort of step missed our check against measurements. Against 4 measured apparent activation energies, of silanes with silica's OH and of water with Al–CH₃, with zero-point terms added, r²SCAN+rVV10 was off by 0.27 eV on average (31% of their mean size), and too low in 2. On the same structures the error was 0.26 eV (30%) in HSE06-D3(BJ), 0.28 eV (33%) in rev-vdW-DF2, 0.48 eV (56%) in RPBE. Of 5 differences over 0.3 eV between those cases, r²SCAN+rVV10 had the right sign in 3, and was off by 0.45 eV (55%) on average. One reference was measured in supercritical CO₂, and one is our slope through two measured rates. No barrier of a metal precursor, or on a nitride, was checked. As a rough test of energies, one molecule's ligand exchanges in r²SCAN+rVV10 released this share of a whole cycle's measured heat, which includes the film's condensation: 72% for Al₂O₃. RPBE has no dispersion term, so can put a state that dispersion binds, as it does a large adsorbed molecule, far too high. The methods' agreement is therefore also counted without it. A value “on a cluster” is a hybrid's on the slab, corrected to the named method on a cluster that is cut from it, and so isn't independent of that hybrid's."], "members": [{"member": "NSi₂H₆", "note": "Its own record lists a doubt.", "r²SCAN+rVV10": -0.17, "CCSD(T) on a cluster": -0.19, "HSE06-D3(BJ)": -0.26, "rev-vdW-DF2": -0.16, "RPBE": 0.01, "ωB97M-V": -0.19}, {"member": "NiPr₂", "r²SCAN+rVV10": -0.43, "CCSD(T) on a cluster": -0.45, "HSE06-D3(BJ)": -0.51, "rev-vdW-DF2": -0.4, "RPBE": -0.3, "ωB97M-V": -0.43}, {"member": "SiH₃", "r²SCAN+rVV10": -0.7, "CCSD(T) on a cluster": -0.8, "HSE06-D3(BJ)": -0.71, "rev-vdW-DF2": -0.66, "RPBE": -0.28, "ωB97M-V": -0.81}], "agreement": {"margin": 0.03, "all methods but CCSD(T) on a cluster and RPBE": {"on_each_member's_sign": {"agree": 3, "disagree": 0}, "on_each_pair's_order": {"agree": 3, "disagree": 0}}, "all methods": {"on_each_member's_sign": {"agree": 2, "disagree": 0, "too_close_to_tell": 1}, "on_each_pair's_order": {"agree": 2, "disagree": 0, "too_close_to_tell": 1}}, "HSE06-D3(BJ) against r²SCAN+rVV10": {"on_each_member's_sign": {"agree": 3, "disagree": 0}, "on_each_pair's_order": {"agree": 3, "disagree": 0}, "mean_difference": -0.06, "mean_absolute_difference_as_percent_of_the_mean_size": 13.8, "mean_absolute_difference_in_changes_between_members_as_percent_of_their_mean_size": 15.1}, "rev-vdW-DF2 against r²SCAN+rVV10": {"on_each_member's_sign": {"agree": 3, "disagree": 0}, "on_each_pair's_order": {"agree": 3, "disagree": 0}, "mean_difference": 0.0267, "mean_absolute_difference_as_percent_of_the_mean_size": 6.2, "mean_absolute_difference_in_changes_between_members_as_percent_of_their_mean_size": 5.7}, "ωB97M-V against r²SCAN+rVV10": {"on_each_member's_sign": {"agree": 3, "disagree": 0}, "on_each_pair's_order": {"agree": 3, "disagree": 0}, "mean_difference": -0.0433, "mean_absolute_difference_as_percent_of_the_mean_size": 10.0, "mean_absolute_difference_in_changes_between_members_as_percent_of_their_mean_size": 20.8}, "CCSD(T) on a cluster against r²SCAN+rVV10": {"on_each_member's_sign": {"agree": 3, "disagree": 0}, "on_each_pair's_order": {"agree": 3, "disagree": 0}, "mean_difference": -0.0467, "mean_absolute_difference_as_percent_of_the_mean_size": 10.8, "mean_absolute_difference_in_changes_between_members_as_percent_of_their_mean_size": 15.1}, "RPBE against r²SCAN+rVV10": {"on_each_member's_sign": {"agree": 2, "disagree": 0, "too_close_to_tell": 1}, "on_each_pair's_order": {"agree": 2, "disagree": 0, "too_close_to_tell": 1}, "mean_difference": 0.243, "mean_absolute_difference_as_percent_of_the_mean_size": 56.2, "mean_absolute_difference_in_changes_between_members_as_percent_of_their_mean_size": 54.7}}}]}